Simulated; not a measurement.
{"formula": "C11H12FIN4O3", "space_group": "P1", "property": "band gap under pressure", "method": {"name": "r²SCAN+rVV10, from cells of slightly less and more volume with the shape and atoms relaxed, at 0 K", "program": "dft", "known_error": "In our tests of r²SCAN on nine mostly stiff crystals without moments, the gap's dE/d ln V was on average 1.0 eV from the measured one and its dE/dP 7 meV per GPa, though a soft crystal's error per GPa can be many times that."}, "notes": ["Its molecules, chains or layers are only weakly bound to one another, so the modulus, and any slope per GPa, is rough.", "The slopes leave out spin–orbit coupling, which can change them.", "The remaining notes are on the crystal's structure and ground state.", "In a crystal of molecules, the gap in r²SCAN+rVV10 was typically 35 to 45% narrower than by G₀W₀ in our tests."], "caution": "The crystal's structure or ground state is in some doubt; see the notes after the results.", "structure": {"cell": {"a": 5.455, "b": 6.798, "c": 9.003, "alpha": 84.39, "beta": 78.59, "gamma": 71.98}, "sites": [["C", "1a", 0, 0, 0], ["C", "1a", -0.0152, 0.4977, 0.3214], ["C", "1a", 0.1959, 0.1859, 0.4355], ["C", "1a", 0.1766, -0.0324, 0.4388], ["C", "1a", 0.6188, 0.5686, 0.0165], ["C", "1a", 0.6928, 0.469, 0.147], ["C", "1a", 0.716, 0.744, 0.9891], ["C", "1a", 0.7482, 0.8888, 0.8693], ["C", "1a", 0.8465, 0.7431, 0.1088], ["C", "1a", 0.8254, 0.4928, 0.4798], ["C", "1a", 1.0072, 0.322, 0.5636], ["H", "1a", 0.1124, 0.1062, 0.0026], ["H", "1a", 0.2876, 0.4354, 0.5844], ["H", "1a", 0.1118, 0.5962, 0.3183], ["H", "1a", 0.2218, 0.8905, 0.5474], ["H", "1a", 0.3227, 0.8818, 0.3468], ["H", "1a", 0.3983, 0.1763, 0.4426], ["H", "1a", 0.5181, 0.8222, 0.7419], ["H", "1a", 0.6633, 0.3289, 0.2032], ["H", "1a", 0.6966, 0.9851, 0.6516], ["H", "1a", 0.8975, 0.2363, 0.6446], ["H", "1a", 0.9293, -0.0467, 0.3165], ["H", "1a", 0.7596, 0.6406, 0.5343], ["O", "1a", 0.1368, 0.4085, 0.6494], ["O", "1a", 0.1337, 0.2883, 0.2942], ["O", "1a", 0.9228, 0.966, 0.4259], ["N", "1a", -0.0248, 0.877, 0.1238], ["N", "1a", 0.6314, 0.9125, 0.7478], ["N", "1a", 0.8313, 0.576, 0.2044], ["N", "1a", 0.9027, 0.0079, 0.8744], ["I", "1a", 0.4084, 0.4717, 0.886], ["F", "1a", 0.6023, 0.4358, 0.4684]], "relaxed_in": "r²SCAN+rVV10", "starting_structure": "a measured one from the Crystallography Open Database"}, "values": {"gap_slope_with_pressure_meV_per_GPa": -124, "gap_slope_with_log_volume_eV": 1.54, "least_direct_gap_slope_with_log_volume_eV": 1.38, "hydrostatic_bulk_modulus_GPa": 12.4}, "ground_state": {"method": "r²SCAN+rVV10", "program": "dft", "energy_above_hull_meV_per_atom": 299, "band_gap_eV": 3.11, "band_gap_with_spin_orbit_eV": 3.1, "magnetic_order": "none"}, "notes_on_the_results": {"notes": ["With 2% less and more volume (steps of 0.02 in ln V), and the shape and atoms relaxed, the pressure changes by +0.27 and −0.23 GPa, which is a bulk modulus of 12.4 GPa. Each 1% of volume changes a by 0.51%, b by 0.26% and c by 0.08%, and the angles too.", "The r²SCAN+rVV10 gap changes by −32 meV when squeezed and by +30 meV when stretched, so dE/d ln V is 1.54 eV and dE/dP is −123.6 meV per GPa.", "The least direct gap changes by −28 meV when squeezed and by +27 meV when stretched, so its dE/d ln V is 1.38 eV and its dE/dP is −110.6 meV per GPa.", "The remaining notes are on the crystal's structure and ground state.", "The crystal's relaxation moved far from the starting structure.", "Its volume ends 6% smaller than in the measured structure from which it began. The calculation leaves out thermal and zero-point expansion."]}, "run_times": {"this_property": ["r²SCAN+rVV10 relaxation in a fixed cell, 11 runs (32 atoms, 140 k-points): from 37 s (1 step) to 3.0 min (10 steps) on 16 vCPUs, summing to 17 min.", "r²SCAN+rVV10 single point with band energies, 3 runs (32 atoms, 32 k-points, bands at 69 k-points): 23 to 27 s each on 16 vCPUs (Intel Xeon), summing to 76 s.", "Together these used 4.9 vCPU-hours."]}}